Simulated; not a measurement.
{"material": "amorphous Ga₀.₈Al₀.₂O₁.₀₉N₀.₂₇ on 4H-SiC", "family": "amorphous insulators on GaN and silicon carbide", "design": {"channel": "4H-SiC", "host": "Ga", "guest": "Al", "share": 0.2, "nitrogen": 0.2}, "what": "one periodic stack of amorphous Ga₀.₈Al₀.₂O₁.₀₉N₀.₂₇ and 4H-SiC(0001), with two interfaces", "formula": "Al10Ga40C120H24N16O63Si120", "method": "Quenched from the melt with the learned potential PET-MAD, and partly relaxed in r²SCAN with the channel's inner planes held. The barriers use this stack's line-up, HSE06 edges for the channel, and dielectric-dependent PBE0 edges for the vibrating glass. The channel is two mirrored halves, whose backs are capped with hydrogen and face each other across a gap.", "check_against_measurements": {"summary": "Barriers for holes were compared with 18 photoemission values from three groups, mostly of simple oxides on GaN. A change of insulator within one group's values was 0.63 eV off, against 1.03 eV for predicting no change, but among the metal oxides alone it was hardly better than predicting no change. Barriers for electrons failed the same check (1.6 eV off, no better than no change), and oxynitrides, the interface's own dipole and the other properties are unchecked.", "properties": {"barrier for holes": {"bar": "missed, with an error in a change of 0.63 eV, where 0.5 was allowed and predicting no change gives 1.03", "least_change_taken_as_resolved": "0.65 eV"}}, "failed": {"barrier for electrons": "an error in a change of 1.63 eV, against a bar of 0.50 and 1.60 for predicting no change"}}, "known_limit": "Against 12 measured cases on GaN and SiC, ten of this method's conduction edges were within about 0.8 eV, as often high as low. MgO's was about 3 eV too low, and that of an oxide of Al and Ti 1.5 eV too high. So a change in the barrier for electrons between insulators was no better than predicting none.", "caveats": ["By our own rule, a cell is partly crystallised if its cations' strongest Bragg peak is over half a perfect crystal's. Glassy ones have 0.15 to 0.4 of it, and some lie between.", "The hybrid's gaps of these glasses can miss those of real films by about 2 eV either way. Silica's is 9.9 eV against a measured 8.9 (Afanas'ev and Stesmans, 2000), and MgO's barriers on GaN are 2.3 eV for holes and 0.1 for electrons, against a measured 1.2 and 2.8 (Supardan and colleagues, 2019)."], "quench_ps": 14.1, "partly_crystallised": false, "strongest_bragg_peak_of_the_cations": 0.479, "barriers_ev": {"electrons": -0.813, "holes": 1.869}, "r2scan_gap_at_one_k_point_ev": 1.282, "largest_force_left_ev_angstrom": 0.158, "structure_from_learned_potential": {"lattice_angstrom": [[9.228, 5.328, 0.0], [-9.228, 5.328, 0.0], [0.0, 0.0, 45.242]], "sites_fractional": [["Si", 0.0033, 0.5013, 0.6057], ["Si", 0.1634, 0.8296, 0.606], ["Si", 0.002, 0.0011, 0.605], ["Si", 0.1674, 0.3304, 0.606], ["Si", 0.3324, 0.6672, 0.6051], ["Si", 0.335, 0.1689, 0.6057], ["Si", 0.504, 0.5013, 0.6062], ["Si", 0.6633, 0.8323, 0.6051], ["Si", 0.4984, 0.9955, 0.6053], ["Si", 0.6654, 0.3321, 0.6045], ["Si", 0.8336, 0.6698, 0.6059], ["Si", 0.8336, 0.1673, 0.6066], ["C", 0.1662, 0.6663, 0.5911], ["C", 0.3325, 0.9991, 0.593], ["C", 0.1681, 0.1666, 0.5914], ["C", 0.334, 0.4988, 0.593], ["C", 0.4988, 0.8321, 0.5907], ["C", 0.5004, 0.3343, 0.5913], ["C", 0.6667, 0.6678, 0.5916], ["C", 0.8331, 0.0004, 0.5926], ["C", 0.6663, 0.1646, 0.592], ["C", 0.8345, 0.5009, 0.5927], ["C", 0.0004, 0.8343, 0.5915], ["C", 0.0006, 0.3325, 0.5924], ["Si", 0.1664, 0.6666, 0.5499], ["Si", 0.333, 0.9998, 0.5505], ["Si", 0.167, 0.1667, 0.5499], ["Si", 0.3334, 0.4996, 0.5506], ["Si", 0.4997, 0.8331, 0.5496], ["Si", 0.4999, 0.3336, 0.5499], ["Si", 0.6665, 0.6668, 0.55], ["Si", 0.8332, 0.0001, 0.5503], ["Si", 0.6667, 0.166, 0.5501], ["Si", 0.8338, 0.5005, 0.5504], ["Si", 0.0001, 0.8335, 0.55], ["Si", 1.0, 0.3331, 0.5504], ["C", 0.1667, 0.5, 0.5363], ["C", 0.3333, 0.8333, 0.5363], ["C", 0.1667, 1.0, 0.5363], ["C", 0.3333, 0.3333, 0.5363], ["C", 0.5, 0.6667, 0.5363], ["C", 0.5, 0.1667, 0.5363], ["C", 0.6667, 0.5, 0.5363], ["C", 0.8333, 0.8333, 0.5363], ["C", 0.6667, 1.0, 0.5363], ["C", 0.8333, 0.3333, 0.5363], ["C", 0.0, 0.6667, 0.5363], ["C", 0.0, 0.1667, 0.5363], ["Si", 0.1667, 0.5, 0.4944], ["Si", 0.3333, 0.8333, 0.4944], ["Si", 0.1667, 1.0, 0.4944], ["Si", 0.3333, 0.3333, 0.4944], ["Si", 0.5, 0.6667, 0.4944], ["Si", 0.5, 0.1667, 0.4944], ["Si", 0.6667, 0.5, 0.4944], ["Si", 0.8333, 0.8333, 0.4944], ["Si", 0.6667, 1.0, 0.4944], ["Si", 0.8333, 0.3333, 0.4944], ["Si", 0.0, 0.6667, 0.4944], ["Si", 0.0, 0.1667, 0.4944], ["C", 0.1667, 0.6667, 0.4805], ["C", 0.3333, 0.0, 0.4805], ["C", 0.1667, 0.1667, 0.4805], ["C", 0.3333, 0.5, 0.4805], ["C", 0.5, 0.8333, 0.4805], ["C", 0.5, 0.3333, 0.4805], ["C", 0.6667, 0.6667, 0.4805], ["C", 0.8333, 0.0, 0.4805], ["C", 0.6667, 0.1667, 0.4805], ["C", 0.8333, 0.5, 0.4805], ["C", 0.0, 0.8333, 0.4805], ["C", 0.0, 0.3333, 0.4805], ["Si", 0.1667, 0.6667, 0.4387], ["Si", 0.3333, 0.0, 0.4387], ["Si", 0.1667, 0.1667, 0.4387], ["Si", 0.3333, 0.5, 0.4387], ["Si", 0.5, 0.8333, 0.4387], ["Si", 0.5, 0.3333, 0.4387], ["Si", 0.6667, 0.6667, 0.4387], ["Si", 0.8333, 0.0, 0.4387], ["Si", 0.6667, 0.1667, 0.4387], ["Si", 0.8333, 0.5, 0.4387], ["Si", 0.0, 0.8333, 0.4387], ["Si", 0.0, 0.3333, 0.4387], ["C", 1.0, 0.5, 0.425], ["C", 0.1667, 0.8333, 0.425], ["C", 0.0, 0.0, 0.425], ["C", 0.1667, 0.3333, 0.425], ["C", 0.3333, 0.6667, 0.425], ["C", 0.3333, 0.1667, 0.425], ["C", 0.5, 0.5, 0.425], ["C", 0.6667, 0.8333, 0.425], ["C", 0.5, 1.0, 0.425], ["C", 0.6667, 0.3333, 0.425], ["C", 0.8333, 0.6667, 0.425], ["C", 0.8333, 0.1667, 0.425], ["Si", 1.0, 0.5, 0.3831], ["Si", 0.1667, 0.8333, 0.3831], ["Si", 0.0, 0.0, 0.3831], ["Si", 0.1667, 0.3333, 0.3831], ["Si", 0.3333, 0.6667, 0.3831], ["Si", 0.3333, 0.1667, 0.3831], ["Si", 0.5, 0.5, 0.3831], ["Si", 0.6667, 0.8333, 0.3831], ["Si", 0.5, 1.0, 0.3831], ["Si", 0.6667, 0.3333, 0.3831], ["Si", 0.8333, 0.6667, 0.3831], ["Si", 0.8333, 0.1667, 0.3831], ["C", 0.1667, 0.6667, 0.3692], ["C", 0.3333, 0.0, 0.3692], ["C", 0.1667, 0.1667, 0.3692], ["C", 0.3333, 0.5, 0.3692], ["C", 0.5, 0.8333, 0.3692], ["C", 0.5, 0.3333, 0.3692], ["C", 0.6667, 0.6667, 0.3692], ["C", 0.8333, 0.0, 0.3692], ["C", 0.6667, 0.1667, 0.3692], ["C", 0.8333, 0.5, 0.3692], ["C", 0.0, 0.8333, 0.3692], ["C", 0.0, 0.3333, 0.3692], ["H", 0.1667, 0.6667, 0.3455], ["H", 0.3333, 0.0, 0.3455], ["H", 0.1667, 0.1667, 0.3455], ["H", 0.3333, 0.5, 0.3455], ["H", 0.5, 0.8333, 0.3455], ["H", 0.5, 0.3333, 0.3455], ["H", 0.6667, 0.6667, 0.3455], ["H", 0.8333, 0.0, 0.3455], ["H", 0.6667, 0.1667, 0.3455], ["H", 0.8333, 0.5, 0.3455], ["H", 0.0, 0.8333, 0.3455], ["H", 0.0, 0.3333, 0.3455], ["Si", 0.9965, 0.4972, 0.9968], ["Si", 0.1616, 0.8292, 0.9985], ["Si", 0.9999, 0.0006, 0.9998], ["Si", 0.1675, 0.3353, 0.0002], ["Si", 0.3291, 0.6648, 0.999], ["Si", 0.3342, 0.1683, 0.0016], ["Si", 0.5001, 0.5028, 0.0025], ["Si", 0.6628, 0.8358, 0.0021], ["Si", 0.4977, 0.0004, 0.9999], ["Si", 0.6679, 0.3357, 0.9969], ["Si", 0.8326, 0.67, 0.9988], ["Si", 0.8298, 0.1667, 0.9972], ["C", 0.1624, 0.6632, 0.0128], ["C", 0.3306, 0.9984, 0.0136], ["C", 0.1671, 0.1686, 0.0138], ["C", 0.3317, 0.5006, 0.0144], ["C", 0.4952, 0.8332, 0.0138], ["C", 0.5023, 0.3351, 0.0139], ["C", 0.6668, 0.6696, 0.0143], ["C", 0.8317, 0.0027, 0.014], ["C", 0.6659, 0.168, 0.0123], ["C", 0.8323, 0.5016, 0.0121], ["C", 0.9985, 0.8332, 0.0138], ["C", 0.9976, 0.3316, 0.0123], ["Si", 0.1652, 0.6656, 0.0548], ["Si", 0.3326, 0.9992, 0.0555], ["Si", 0.1664, 0.1669, 0.0557], ["Si", 0.3324, 0.5, 0.056], ["Si", 0.4988, 0.8334, 0.0557], ["Si", 0.5012, 0.3335, 0.0557], ["Si", 0.6675, 0.6675, 0.056], ["Si", 0.8333, 0.0012, 0.0555], ["Si", 0.6672, 0.1673, 0.0548], ["Si", 0.8335, 0.5004, 0.0545], ["Si", 0.9997, 0.8329, 0.0553], ["Si", 0.999, 0.3328, 0.0548], ["C", 0.1667, 0.5, 0.0694], ["C", 0.3333, 0.8333, 0.0694], ["C", 0.1667, 1.0, 0.0694], ["C", 0.3333, 0.3333, 0.0694], ["C", 0.5, 0.6667, 0.0694], ["C", 0.5, 0.1667, 0.0694], ["C", 0.6667, 0.5, 0.0694], ["C", 0.8333, 0.8333, 0.0694], ["C", 0.6667, 1.0, 0.0694], ["C", 0.8333, 0.3333, 0.0694], ["C", 0.0, 0.6667, 0.0694], ["C", 0.0, 0.1667, 0.0694], ["Si", 0.1667, 0.5, 0.1113], ["Si", 0.3333, 0.8333, 0.1113], ["Si", 0.1667, 1.0, 0.1113], ["Si", 0.3333, 0.3333, 0.1113], ["Si", 0.5, 0.6667, 0.1113], ["Si", 0.5, 0.1667, 0.1113], ["Si", 0.6667, 0.5, 0.1113], ["Si", 0.8333, 0.8333, 0.1113], ["Si", 0.6667, 1.0, 0.1113], ["Si", 0.8333, 0.3333, 0.1113], ["Si", 0.0, 0.6667, 0.1113], ["Si", 0.0, 0.1667, 0.1113], ["C", 0.1667, 0.6667, 0.1252], ["C", 0.3333, 0.0, 0.1252], ["C", 0.1667, 0.1667, 0.1252], ["C", 0.3333, 0.5, 0.1252], ["C", 0.5, 0.8333, 0.1252], ["C", 0.5, 0.3333, 0.1252], ["C", 0.6667, 0.6667, 0.1252], ["C", 0.8333, 0.0, 0.1252], ["C", 0.6667, 0.1667, 0.1252], ["C", 0.8333, 0.5, 0.1252], ["C", 0.0, 0.8333, 0.1252], ["C", 0.0, 0.3333, 0.1252], ["Si", 0.1667, 0.6667, 0.167], ["Si", 0.3333, 0.0, 0.167], ["Si", 0.1667, 0.1667, 0.167], ["Si", 0.3333, 0.5, 0.167], ["Si", 0.5, 0.8333, 0.167], ["Si", 0.5, 0.3333, 0.167], ["Si", 0.6667, 0.6667, 0.167], ["Si", 0.8333, 0.0, 0.167], ["Si", 0.6667, 0.1667, 0.167], ["Si", 0.8333, 0.5, 0.167], ["Si", 0.0, 0.8333, 0.167], ["Si", 0.0, 0.3333, 0.167], ["C", 1.0, 0.5, 0.1808], ["C", 0.1667, 0.8333, 0.1808], ["C", 0.0, 0.0, 0.1808], ["C", 0.1667, 0.3333, 0.1808], ["C", 0.3333, 0.6667, 0.1808], ["C", 0.3333, 0.1667, 0.1808], ["C", 0.5, 0.5, 0.1808], ["C", 0.6667, 0.8333, 0.1808], ["C", 0.5, 1.0, 0.1808], ["C", 0.6667, 0.3333, 0.1808], ["C", 0.8333, 0.6667, 0.1808], ["C", 0.8333, 0.1667, 0.1808], ["Si", 1.0, 0.5, 0.2226], ["Si", 0.1667, 0.8333, 0.2226], ["Si", 0.0, 0.0, 0.2226], ["Si", 0.1667, 0.3333, 0.2226], ["Si", 0.3333, 0.6667, 0.2226], ["Si", 0.3333, 0.1667, 0.2226], ["Si", 0.5, 0.5, 0.2226], ["Si", 0.6667, 0.8333, 0.2226], ["Si", 0.5, 1.0, 0.2226], ["Si", 0.6667, 0.3333, 0.2226], ["Si", 0.8333, 0.6667, 0.2226], ["Si", 0.8333, 0.1667, 0.2226], ["C", 0.1667, 0.6667, 0.2366], ["C", 0.3333, 0.0, 0.2366], ["C", 0.1667, 0.1667, 0.2366], ["C", 0.3333, 0.5, 0.2366], ["C", 0.5, 0.8333, 0.2366], ["C", 0.5, 0.3333, 0.2366], ["C", 0.6667, 0.6667, 0.2366], ["C", 0.8333, 0.0, 0.2366], ["C", 0.6667, 0.1667, 0.2366], ["C", 0.8333, 0.5, 0.2366], ["C", 0.0, 0.8333, 0.2366], ["C", 0.0, 0.3333, 0.2366], ["H", 0.1667, 0.6667, 0.2602], ["H", 0.3333, 0.0, 0.2602], ["H", 0.1667, 0.1667, 0.2602], ["H", 0.3333, 0.5, 0.2602], ["H", 0.5, 0.8333, 0.2602], ["H", 0.5, 0.3333, 0.2602], ["H", 0.6667, 0.6667, 0.2602], ["H", 0.8333, 0.0, 0.2602], ["H", 0.6667, 0.1667, 0.2602], ["H", 0.8333, 0.5, 0.2602], ["H", 0.0, 0.8333, 0.2602], ["H", 0.0, 0.3333, 0.2602], ["N", 0.6637, 0.337, 0.9585], ["O", 0.3222, 0.7772, 0.6906], ["Ga", 0.0046, 0.1683, 0.9463], ["N", 0.773, 0.2594, 0.8914], ["Ga", 0.6506, 0.6722, 0.6706], ["Al", 0.2264, 0.9383, 0.8806], ["Ga", 0.6096, 0.0838, 0.8757], ["Ga", 0.8279, 0.0047, 0.6694], ["O", 0.9297, 0.5725, 0.8542], ["Ga", 0.6395, 0.27, 0.727], ["O", 0.3345, 0.6836, 0.6406], ["N", 0.9911, 0.0013, 0.9626], ["O", 0.1434, 0.812, 0.6419], ["Ga", 0.0469, 0.7256, 0.9318], ["O", 0.1993, 0.0405, 0.8055], ["O", 0.0899, 0.4705, 0.6932], ["Al", 0.3477, 0.0011, 0.8247], ["N", 0.1737, 0.8374, 0.9611], ["N", 0.5036, 0.1402, 0.7964], ["O", 0.3394, 0.1858, 0.6419], ["O", 0.8301, 0.6919, 0.9624], ["N", 0.1269, 0.2623, 0.8129], ["Ga", 0.8645, 0.6452, 0.8844], ["Ga", 0.4834, 0.5216, 0.8877], ["Ga", 0.4798, 0.7976, 0.8268], ["Ga", 0.555, 0.3359, 0.7884], ["O", 0.495, 0.4992, 0.9659], ["Al", 0.8248, 0.8454, 0.9495], ["O", 0.3314, 0.6506, 0.9633], ["O", 0.5719, 0.2199, 0.6895], ["O", 0.0426, 0.6702, 0.7944], ["O", 0.9862, 0.4857, 0.961], ["O", 0.1576, 0.3128, 0.6427], ["Ga", 0.2548, 0.1918, 0.9036], ["O", 0.9156, 0.0024, 0.8535], ["O", 0.304, 0.0501, 0.9135], ["O", 0.824, 0.8397, 0.684], ["O", 0.1838, 0.8463, 0.8439], ["O", 0.2134, 0.1051, 0.8662], ["Ga", 0.0283, 0.4593, 0.7319], ["O", 0.4064, 0.3859, 0.7862], ["O", 0.8341, 0.4261, 0.7271], ["N", 0.6965, 0.5051, 0.8063], ["O", 0.6765, 0.599, 0.8741], ["O", 0.2221, 0.7675, 0.8994], ["Ga", 0.2289, 0.2159, 0.7849], ["N", 0.01, 0.834, 0.897], ["Ga", 0.9414, 0.9663, 0.8935], ["Ga", 0.1587, 0.6679, 0.86], ["Al", 0.4407, 0.9862, 0.7643], ["O", 0.8345, 0.686, 0.6416], ["O", 0.0048, 0.1682, 0.6905], ["Al", 0.6496, 0.9719, 0.7287], ["O", 0.5051, 0.9848, 0.6421], ["O", 0.51, 0.7004, 0.6898], ["Ga", 0.8389, 0.5719, 0.704], ["N", 0.6367, 0.9948, 0.8399], ["Ga", 0.2224, 0.6785, 0.7852], ["O", 0.5283, 0.3327, 0.7448], ["Ga", 0.1861, 0.1653, 0.6692], ["Ga", 0.8069, 0.8337, 0.7634], ["Ga", 0.0502, 0.8515, 0.7902], ["Al", 0.4756, 0.8157, 0.6654], ["Ga", 0.0975, 0.1044, 0.8374], ["O", 0.8987, 0.8866, 0.8007], ["O", 0.0212, 0.5011, 0.6421], ["Al", 0.7791, 0.9433, 0.8252], ["N", 0.8544, 0.3285, 0.817], ["Ga", 0.6752, 0.1441, 0.8124], ["O", 0.4208, 0.6281, 0.9097], ["Ga", 0.6647, 0.9911, 0.9401], ["Ga", 0.0018, 0.1487, 0.7316], ["Ga", 0.9149, 0.3663, 0.8629], ["Ga", 0.1302, 0.8777, 0.7221], ["Ga", 0.2506, 0.4629, 0.8323], ["O", 0.0087, 0.0078, 0.6417], ["N", 0.3996, 0.3722, 0.9156], ["O", 0.423, 0.0456, 0.8614], ["O", 0.4235, 0.476, 0.8484], ["Ga", 0.5077, 0.3471, 0.9457], ["O", 0.6503, 0.3147, 0.6405], ["O", 0.6609, 0.5188, 0.6906], ["O", 0.483, 0.8434, 0.7451], ["N", 0.1159, 0.4758, 0.8564], ["Ga", 0.3463, 0.5065, 0.9439], ["O", 0.6194, 0.1081, 0.7444], ["Al", 0.3305, 0.0028, 0.949], ["N", 0.8332, 0.1715, 0.6461], ["O", 0.7797, 0.905, 0.9165], ["Ga", 0.8712, 0.516, 0.8148], ["O", 0.9915, 0.2953, 0.7534], ["O", 0.175, 0.3382, 0.9625], ["O", 0.3608, 0.5119, 0.7388], ["O", 0.4915, 0.9983, 0.9628], ["O", 0.3604, 0.8703, 0.7982], ["O", 0.3716, 0.7359, 0.86], ["O", 0.1338, 0.996, 0.6906], ["O", 0.9029, 0.5534, 0.9149], ["Ga", 0.6211, 0.58, 0.8333], ["Ga", 0.0138, 0.3318, 0.6638], ["Ga", 0.1467, 0.6639, 0.6701], ["O", 0.6278, 0.686, 0.7619], ["Ga", 0.8209, 0.36, 0.9338], ["N", 0.0217, 0.712, 0.6948], ["O", 0.648, 0.8312, 0.6417], ["O", 0.9797, 0.8352, 0.7508], ["O", 0.1875, 0.1914, 0.7449], ["O", 0.6356, 0.7569, 0.8249], ["Ga", 0.3727, 0.3488, 0.7289], ["Al", 0.3942, 0.7712, 0.8982], ["Al", 0.4524, 0.5715, 0.774], ["O", 0.0661, 0.1592, 0.9079], ["O", 0.2776, 0.9498, 0.7479], ["O", 0.8017, 0.0671, 0.7943], ["O", 0.5406, 0.9441, 0.9077], ["O", 0.8196, 0.9838, 0.7379], ["N", 0.8266, 0.1685, 0.9567], ["N", 0.3448, 0.613, 0.8016], ["Ga", 0.5172, 0.3438, 0.6667], ["O", 0.6552, 0.9954, 0.6892], ["O", 0.6632, 0.8394, 0.9652], ["Ga", 0.958, 0.2552, 0.7959], ["O", 0.1853, 0.6272, 0.7452], ["Ga", 0.9917, 0.837, 0.6661], ["Ga", 0.3681, 0.6796, 0.7206], ["Ga", 0.6512, 0.1493, 0.6626], ["O", 0.525, 0.5042, 0.6424], ["O", 0.3495, 0.1693, 0.9649], ["O", 0.3522, 0.3108, 0.6897]]}, "structure_after_r2scan": {"lattice_angstrom": [[9.228, 5.328, 0.0], [-9.228, 5.328, 0.0], [0.0, 0.0, 45.242]], "sites_fractional": [["Si", 0.0041, 0.5018, 0.606], ["Si", 0.1643, 0.8301, 0.6061], ["Si", 0.0027, 0.0012, 0.6052], ["Si", 0.1688, 0.3309, 0.6062], ["Si", 0.3329, 0.6675, 0.6053], ["Si", 0.336, 0.1689, 0.6059], ["Si", 0.5049, 0.5013, 0.6064], ["Si", 0.6638, 0.8321, 0.6051], ["Si", 0.4994, 0.9958, 0.6056], ["Si", 0.6662, 0.3321, 0.6048], ["Si", 0.8343, 0.67, 0.6062], ["Si", 0.8348, 0.168, 0.6068], ["C", 0.167, 0.6666, 0.5913], ["C", 0.3335, 0.9992, 0.5932], ["C", 0.1687, 0.1666, 0.5917], ["C", 0.335, 0.4994, 0.5932], ["C", 0.4996, 0.8324, 0.5909], ["C", 0.5013, 0.3342, 0.5915], ["C", 0.6674, 0.6678, 0.5918], ["C", 0.8337, 0.0003, 0.5929], ["C", 0.6672, 0.1648, 0.5922], ["C", 0.8351, 0.5012, 0.593], ["C", 0.0011, 0.8346, 0.5917], ["C", 0.0017, 0.3331, 0.5926], ["Si", 0.1665, 0.6666, 0.55], ["Si", 0.3332, 0.9997, 0.5506], ["Si", 0.1672, 0.1667, 0.55], ["Si", 0.3336, 0.4996, 0.5506], ["Si", 0.4998, 0.8331, 0.5497], ["Si", 0.5, 0.3336, 0.55], ["Si", 0.6666, 0.6667, 0.5501], ["Si", 0.8333, 0.0001, 0.5504], ["Si", 0.6668, 0.166, 0.5502], ["Si", 0.8339, 0.5005, 0.5505], ["Si", 0.0002, 0.8335, 0.5501], ["Si", 0.0002, 0.3331, 0.5504], ["C", 0.1667, 0.5, 0.5363], ["C", 0.3333, 0.8333, 0.5363], ["C", 0.1667, 1.0, 0.5363], ["C", 0.3333, 0.3333, 0.5363], ["C", 0.5, 0.6667, 0.5363], ["C", 0.5, 0.1667, 0.5363], ["C", 0.6667, 0.5, 0.5363], ["C", 0.8333, 0.8333, 0.5363], ["C", 0.6667, 1.0, 0.5363], ["C", 0.8333, 0.3333, 0.5363], ["C", 0.0, 0.6667, 0.5363], ["C", 0.0, 0.1667, 0.5363], ["Si", 0.1667, 0.5, 0.4944], ["Si", 0.3333, 0.8333, 0.4944], ["Si", 0.1667, 1.0, 0.4944], ["Si", 0.3333, 0.3333, 0.4944], ["Si", 0.5, 0.6667, 0.4944], ["Si", 0.5, 0.1667, 0.4944], ["Si", 0.6667, 0.5, 0.4944], ["Si", 0.8333, 0.8333, 0.4944], ["Si", 0.6667, 1.0, 0.4944], ["Si", 0.8333, 0.3333, 0.4944], ["Si", 0.0, 0.6667, 0.4944], ["Si", 0.0, 0.1667, 0.4944], ["C", 0.1667, 0.6667, 0.4805], ["C", 0.3333, 0.0, 0.4805], ["C", 0.1667, 0.1667, 0.4805], ["C", 0.3333, 0.5, 0.4805], ["C", 0.5, 0.8333, 0.4805], ["C", 0.5, 0.3333, 0.4805], ["C", 0.6667, 0.6667, 0.4805], ["C", 0.8333, 0.0, 0.4805], ["C", 0.6667, 0.1667, 0.4805], ["C", 0.8333, 0.5, 0.4805], ["C", 0.0, 0.8333, 0.4805], ["C", 0.0, 0.3333, 0.4805], ["Si", 0.1667, 0.6667, 0.4387], ["Si", 0.3333, 0.0, 0.4387], ["Si", 0.1667, 0.1667, 0.4387], ["Si", 0.3333, 0.5, 0.4387], ["Si", 0.5, 0.8333, 0.4387], ["Si", 0.5, 0.3333, 0.4387], ["Si", 0.6667, 0.6667, 0.4387], ["Si", 0.8333, 0.0, 0.4387], ["Si", 0.6667, 0.1667, 0.4387], ["Si", 0.8333, 0.5, 0.4387], ["Si", 0.0, 0.8333, 0.4387], ["Si", 0.0, 0.3333, 0.4387], ["C", 1.0, 0.5, 0.425], ["C", 0.1667, 0.8333, 0.425], ["C", 0.0, 0.0, 0.425], ["C", 0.1667, 0.3333, 0.425], ["C", 0.3333, 0.6667, 0.425], ["C", 0.3333, 0.1667, 0.425], ["C", 0.5, 0.5, 0.425], ["C", 0.6667, 0.8333, 0.425], ["C", 0.5, 1.0, 0.425], ["C", 0.6667, 0.3333, 0.425], ["C", 0.8333, 0.6667, 0.425], ["C", 0.8333, 0.1667, 0.425], ["Si", 1.0, 0.5, 0.3831], ["Si", 0.1667, 0.8333, 0.3831], ["Si", 0.0, 0.0, 0.3831], ["Si", 0.1667, 0.3333, 0.3831], ["Si", 0.3333, 0.6667, 0.3831], ["Si", 0.3333, 0.1667, 0.3831], ["Si", 0.5, 0.5, 0.3831], ["Si", 0.6667, 0.8333, 0.3831], ["Si", 0.5, 1.0, 0.3831], ["Si", 0.6667, 0.3333, 0.3831], ["Si", 0.8333, 0.6667, 0.3831], ["Si", 0.8333, 0.1667, 0.3831], ["C", 0.1667, 0.6667, 0.3692], ["C", 0.3333, 0.0, 0.3692], ["C", 0.1667, 0.1667, 0.3692], ["C", 0.3333, 0.5, 0.3692], ["C", 0.5, 0.8333, 0.3692], ["C", 0.5, 0.3333, 0.3692], ["C", 0.6667, 0.6667, 0.3692], ["C", 0.8333, 0.0, 0.3692], ["C", 0.6667, 0.1667, 0.3692], ["C", 0.8333, 0.5, 0.3692], ["C", 0.0, 0.8333, 0.3692], ["C", 0.0, 0.3333, 0.3692], ["H", 0.1667, 0.6667, 0.3455], ["H", 0.3333, 0.0, 0.3455], ["H", 0.1667, 0.1667, 0.3455], ["H", 0.3333, 0.5, 0.3455], ["H", 0.5, 0.8333, 0.3455], ["H", 0.5, 0.3333, 0.3455], ["H", 0.6667, 0.6667, 0.3455], ["H", 0.8333, 0.0, 0.3455], ["H", 0.6667, 0.1667, 0.3455], ["H", 0.8333, 0.5, 0.3455], ["H", 0.0, 0.8333, 0.3455], ["H", 0.0, 0.3333, 0.3455], ["Si", 0.9972, 0.4969, 0.9975], ["Si", 0.1621, 0.8282, 0.9986], ["Si", 0.9997, 0.9991, 1.0], ["Si", 0.1677, 0.3345, 0.0005], ["Si", 0.3294, 0.6635, 0.9992], ["Si", 0.3341, 0.1675, 0.0018], ["Si", 0.4995, 0.5016, 0.0028], ["Si", 0.6626, 0.8345, 0.0022], ["Si", 0.4984, 0.9998, 0.0002], ["Si", 0.6683, 0.3353, 0.9973], ["Si", 0.8318, 0.6691, 0.9993], ["Si", 0.8306, 0.1659, 0.9978], ["C", 0.1633, 0.663, 0.0129], ["C", 0.3308, 0.9979, 0.0136], ["C", 0.1671, 0.1676, 0.0138], ["C", 0.3316, 0.4997, 0.0147], ["C", 0.4953, 0.8325, 0.0139], ["C", 0.502, 0.3343, 0.0141], ["C", 0.6657, 0.6683, 0.0146], ["C", 0.8317, 0.0013, 0.0142], ["C", 0.6662, 0.1675, 0.0125], ["C", 0.8325, 0.501, 0.0124], ["C", 0.9991, 0.8323, 0.0139], ["C", 0.9983, 0.3311, 0.0126], ["Si", 0.1654, 0.6655, 0.0548], ["Si", 0.3325, 0.9989, 0.0555], ["Si", 0.1665, 0.1667, 0.0557], ["Si", 0.3323, 0.4997, 0.056], ["Si", 0.4987, 0.8331, 0.0557], ["Si", 0.5011, 0.3334, 0.0557], ["Si", 0.6673, 0.6672, 0.056], ["Si", 0.8331, 0.0009, 0.0555], ["Si", 0.6672, 0.1671, 0.0549], ["Si", 0.8333, 0.5003, 0.0547], ["Si", 0.9998, 0.8327, 0.0553], ["Si", 0.9992, 0.3326, 0.0549], ["C", 0.1667, 0.5, 0.0694], ["C", 0.3333, 0.8333, 0.0694], ["C", 0.1667, 1.0, 0.0694], ["C", 0.3333, 0.3333, 0.0694], ["C", 0.5, 0.6667, 0.0694], ["C", 0.5, 0.1667, 0.0694], ["C", 0.6667, 0.5, 0.0694], ["C", 0.8333, 0.8333, 0.0694], ["C", 0.6667, 1.0, 0.0694], ["C", 0.8333, 0.3333, 0.0694], ["C", 0.0, 0.6667, 0.0694], ["C", 0.0, 0.1667, 0.0694], ["Si", 0.1667, 0.5, 0.1113], ["Si", 0.3333, 0.8333, 0.1113], ["Si", 0.1667, 1.0, 0.1113], ["Si", 0.3333, 0.3333, 0.1113], ["Si", 0.5, 0.6667, 0.1113], ["Si", 0.5, 0.1667, 0.1113], ["Si", 0.6667, 0.5, 0.1113], ["Si", 0.8333, 0.8333, 0.1113], ["Si", 0.6667, 1.0, 0.1113], ["Si", 0.8333, 0.3333, 0.1113], ["Si", 0.0, 0.6667, 0.1113], ["Si", 0.0, 0.1667, 0.1113], ["C", 0.1667, 0.6667, 0.1252], ["C", 0.3333, 0.0, 0.1252], ["C", 0.1667, 0.1667, 0.1252], ["C", 0.3333, 0.5, 0.1252], ["C", 0.5, 0.8333, 0.1252], ["C", 0.5, 0.3333, 0.1252], ["C", 0.6667, 0.6667, 0.1252], ["C", 0.8333, 0.0, 0.1252], ["C", 0.6667, 0.1667, 0.1252], ["C", 0.8333, 0.5, 0.1252], ["C", 0.0, 0.8333, 0.1252], ["C", 0.0, 0.3333, 0.1252], ["Si", 0.1667, 0.6667, 0.167], ["Si", 0.3333, 0.0, 0.167], ["Si", 0.1667, 0.1667, 0.167], ["Si", 0.3333, 0.5, 0.167], ["Si", 0.5, 0.8333, 0.167], ["Si", 0.5, 0.3333, 0.167], ["Si", 0.6667, 0.6667, 0.167], ["Si", 0.8333, 0.0, 0.167], ["Si", 0.6667, 0.1667, 0.167], ["Si", 0.8333, 0.5, 0.167], ["Si", 0.0, 0.8333, 0.167], ["Si", 0.0, 0.3333, 0.167], ["C", 1.0, 0.5, 0.1808], ["C", 0.1667, 0.8333, 0.1808], ["C", 0.0, 0.0, 0.1808], ["C", 0.1667, 0.3333, 0.1808], ["C", 0.3333, 0.6667, 0.1808], ["C", 0.3333, 0.1667, 0.1808], ["C", 0.5, 0.5, 0.1808], ["C", 0.6667, 0.8333, 0.1808], ["C", 0.5, 1.0, 0.1808], ["C", 0.6667, 0.3333, 0.1808], ["C", 0.8333, 0.6667, 0.1808], ["C", 0.8333, 0.1667, 0.1808], ["Si", 1.0, 0.5, 0.2226], ["Si", 0.1667, 0.8333, 0.2226], ["Si", 0.0, 0.0, 0.2226], ["Si", 0.1667, 0.3333, 0.2226], ["Si", 0.3333, 0.6667, 0.2226], ["Si", 0.3333, 0.1667, 0.2226], ["Si", 0.5, 0.5, 0.2226], ["Si", 0.6667, 0.8333, 0.2226], ["Si", 0.5, 1.0, 0.2226], ["Si", 0.6667, 0.3333, 0.2226], ["Si", 0.8333, 0.6667, 0.2226], ["Si", 0.8333, 0.1667, 0.2226], ["C", 0.1667, 0.6667, 0.2366], ["C", 0.3333, 0.0, 0.2366], ["C", 0.1667, 0.1667, 0.2366], ["C", 0.3333, 0.5, 0.2366], ["C", 0.5, 0.8333, 0.2366], ["C", 0.5, 0.3333, 0.2366], ["C", 0.6667, 0.6667, 0.2366], ["C", 0.8333, 0.0, 0.2366], ["C", 0.6667, 0.1667, 0.2366], ["C", 0.8333, 0.5, 0.2366], ["C", 0.0, 0.8333, 0.2366], ["C", 0.0, 0.3333, 0.2366], ["H", 0.1667, 0.6667, 0.2602], ["H", 0.3333, 0.0, 0.2602], ["H", 0.1667, 0.1667, 0.2602], ["H", 0.3333, 0.5, 0.2602], ["H", 0.5, 0.8333, 0.2602], ["H", 0.5, 0.3333, 0.2602], ["H", 0.6667, 0.6667, 0.2602], ["H", 0.8333, 0.0, 0.2602], ["H", 0.6667, 0.1667, 0.2602], ["H", 0.8333, 0.5, 0.2602], ["H", 0.0, 0.8333, 0.2602], ["H", 0.0, 0.3333, 0.2602], ["N", 0.6657, 0.3377, 0.9589], ["O", 0.3272, 0.7782, 0.6909], ["Ga", 0.0062, 0.1672, 0.9465], ["N", 0.778, 0.2585, 0.8918], ["Ga", 0.6567, 0.6739, 0.6699], ["Al", 0.2335, 0.9402, 0.88], ["Ga", 0.6158, 0.0837, 0.8757], ["Ga", 0.8336, 0.0069, 0.6693], ["O", 0.9368, 0.5714, 0.8546], ["Ga", 0.6451, 0.2698, 0.727], ["O", 0.3347, 0.6842, 0.641], ["N", 0.9906, 0.9994, 0.9628], ["O", 0.1445, 0.8127, 0.6422], ["Ga", 0.0621, 0.73, 0.9302], ["O", 0.206, 0.0405, 0.8056], ["O", 0.095, 0.4709, 0.6934], ["Al", 0.3551, 0.0001, 0.8243], ["N", 0.1765, 0.8385, 0.961], ["N", 0.511, 0.1394, 0.7967], ["O", 0.3416, 0.1864, 0.6422], ["O", 0.8244, 0.69, 0.9633], ["N", 0.1329, 0.2612, 0.8133], ["Ga", 0.8703, 0.6444, 0.8845], ["Ga", 0.4867, 0.5191, 0.8881], ["Ga", 0.4856, 0.7953, 0.8268], ["Ga", 0.5609, 0.3346, 0.7885], ["O", 0.4933, 0.4965, 0.9663], ["Al", 0.8238, 0.8434, 0.9497], ["O", 0.3312, 0.6473, 0.9635], ["O", 0.575, 0.2191, 0.6899], ["O", 0.0495, 0.6692, 0.7949], ["O", 0.9874, 0.4822, 0.9618], ["O", 0.1598, 0.3133, 0.643], ["Ga", 0.2577, 0.1901, 0.9036], ["O", 0.9207, 0.0026, 0.8539], ["O", 0.3085, 0.0495, 0.9134], ["O", 0.8282, 0.8417, 0.6845], ["O", 0.1907, 0.8458, 0.8436], ["O", 0.2187, 0.1048, 0.8661], ["Ga", 0.0338, 0.46, 0.7318], ["O", 0.413, 0.3861, 0.7866], ["O", 0.8398, 0.427, 0.727], ["N", 0.7007, 0.4987, 0.8077], ["O", 0.6805, 0.5953, 0.8748], ["O", 0.2273, 0.7665, 0.8992], ["Ga", 0.2357, 0.2168, 0.7853], ["N", 0.017, 0.8344, 0.8964], ["Ga", 0.9452, 0.9645, 0.8937], ["Ga", 0.1643, 0.6665, 0.8595], ["Al", 0.4479, 0.9873, 0.7641], ["O", 0.835, 0.6875, 0.6421], ["O", 0.0095, 0.1704, 0.6908], ["Al", 0.6567, 0.9728, 0.7288], ["O", 0.5082, 0.985, 0.6426], ["O", 0.5157, 0.7015, 0.6898], ["Ga", 0.844, 0.573, 0.7039], ["N", 0.6418, 0.9927, 0.84], ["Ga", 0.2296, 0.6783, 0.7851], ["O", 0.5338, 0.3319, 0.7451], ["Ga", 0.1908, 0.1677, 0.669], ["Ga", 0.8152, 0.8347, 0.7637], ["Ga", 0.0572, 0.8504, 0.7905], ["Al", 0.479, 0.8149, 0.6652], ["Ga", 0.1015, 0.1004, 0.8371], ["O", 0.9046, 0.8826, 0.8016], ["O", 0.0224, 0.5014, 0.6425], ["Al", 0.7844, 0.9404, 0.8257], ["N", 0.8619, 0.3271, 0.8176], ["Ga", 0.6822, 0.142, 0.8122], ["O", 0.4262, 0.6282, 0.9101], ["Ga", 0.6676, 0.9927, 0.9404], ["Ga", 0.0083, 0.1506, 0.7316], ["Ga", 0.9201, 0.3649, 0.8633], ["Ga", 0.1376, 0.8811, 0.7218], ["Ga", 0.255, 0.4603, 0.8327], ["O", 0.0098, 0.0081, 0.6422], ["N", 0.4001, 0.3705, 0.916], ["O", 0.4288, 0.0449, 0.8611], ["O", 0.428, 0.474, 0.8488], ["Ga", 0.51, 0.3477, 0.946], ["O", 0.6522, 0.3142, 0.6409], ["O", 0.6657, 0.5201, 0.6908], ["O", 0.4901, 0.8442, 0.7451], ["N", 0.123, 0.4737, 0.8578], ["Ga", 0.3459, 0.5039, 0.9439], ["O", 0.6281, 0.1096, 0.7448], ["Al", 0.3345, 0.004, 0.9492], ["N", 0.8364, 0.1725, 0.6465], ["O", 0.7833, 0.9038, 0.9164], ["Ga", 0.8778, 0.5142, 0.8151], ["O", 0.9977, 0.2968, 0.7536], ["O", 0.175, 0.3363, 0.9628], ["O", 0.3692, 0.5138, 0.7391], ["O", 0.4939, 0.9986, 0.963], ["O", 0.3666, 0.8698, 0.7977], ["O", 0.3768, 0.7354, 0.8599], ["O", 0.1389, 0.9987, 0.6906], ["O", 0.9102, 0.5549, 0.9154], ["Ga", 0.6253, 0.5764, 0.8339], ["Ga", 0.0171, 0.3336, 0.6636], ["Ga", 0.1519, 0.6666, 0.6699], ["O", 0.6358, 0.6866, 0.7635], ["Ga", 0.826, 0.3613, 0.9351], ["N", 0.0268, 0.7144, 0.695], ["O", 0.649, 0.8302, 0.642], ["O", 0.9893, 0.8389, 0.7513], ["O", 0.1932, 0.194, 0.7453], ["O", 0.6415, 0.7547, 0.8265], ["Ga", 0.3789, 0.3495, 0.7292], ["Al", 0.4005, 0.7709, 0.898], ["Al", 0.4588, 0.5715, 0.7744], ["O", 0.0693, 0.1567, 0.9083], ["O", 0.2855, 0.953, 0.7477], ["O", 0.8099, 0.0658, 0.7951], ["O", 0.5448, 0.9443, 0.9078], ["O", 0.8267, 0.9858, 0.7387], ["N", 0.8289, 0.1681, 0.9572], ["N", 0.3494, 0.6111, 0.802], ["Ga", 0.521, 0.3446, 0.6666], ["O", 0.663, 0.9988, 0.6896], ["O", 0.6642, 0.8405, 0.9654], ["Ga", 0.9652, 0.2547, 0.796], ["O", 0.1908, 0.6265, 0.7454], ["Ga", 0.996, 0.8389, 0.6662], ["Ga", 0.375, 0.6804, 0.7204], ["Ga", 0.6545, 0.1493, 0.6627], ["O", 0.5275, 0.5045, 0.6427], ["O", 0.3517, 0.1689, 0.965], ["O", 0.3567, 0.3108, 0.6901]]}, "definitions": "The barrier for holes is the channel's valence edge less the insulator's, and that for electrons is the insulator's conduction edge less the channel's. By our own rule, the glass's valence edge passes over one filled level for every 20 anions, which in oxides usually puts it 0.2 to 0.7 eV under the highest, and with nitrogen can put it further. Its conduction edge passes over up to as many empty levels that are spread over fewer than ten atoms.", "run_times": ["r²SCAN and HSE06 on the channel's crystal (8 atoms): 8 s on 16 vCPUs (Intel Xeon).", "melt, quench and vibrations of the glass with PET-MAD, 6 runs (130 atoms): 993 to 3,132 s each on 4 vCPUs (AMD EPYC, Intel Xeon).", "r²SCAN relaxation of the glass in the DFT code, 6 runs (130 atoms): 230 to 452 s each on 16 vCPUs (Intel Xeon).", "levels of the glass in the DFT code, once with HSE06 and twice with dielectric-dependent PBE0, 6 runs (130 atoms): 553 to 973 s each on 16 vCPUs (AMD EPYC, Intel Xeon).", "melt and quench of the insulator on the channel with PET-MAD, 10 runs (297 atoms): 1,329 to 4,866 s each on 16 vCPUs (AMD EPYC).", "r²SCAN relaxation of the stack in the DFT code, 10 runs (393 atoms): 196 to 638 s each on 16 vCPUs (Intel Xeon)."]}